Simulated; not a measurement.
{"formula": "Pd2AgZn2", "space_group": "P4/mbm", "property": "electric field gradients and quadrupole couplings", "method": {"name": "r²SCAN", "program": "our DFT code", "known_error": "In our tests on 74 crystals, 83 quadrupole couplings of various elements lay typically 10% from the measured ones, and within 25% four times in five, though small ones can be far off."}, "notes": ["The gradients are for atoms at rest. Vzz is the tensor's principal value of largest size. A coupling is the size of eQVzz/h, for the isotope's tabulated quadrupole moment Q (Stone, IAEA, INDC(NDS)-0833, 2021).", "The gradient at Pd is what is left of large parts that cancel. In our repeats of gradients over 0.3 × 10²¹ V/m² that passed our other checks, our DFT code's and VASP's sizes differed by over a quarter at 3 of 36 sites of Pd and 12 of 55 of Pt."], "caution": "Some of these results are doubtful; see the notes after them.", "structure": {"cell": {"a": 7.224, "c": 2.889}, "sites": [["Pd", "4g", 0.1602, 0.6602, 0], ["Ag", "2b", 0, 0, 0.5], ["Zn", "4h", 0.364, 0.864, 0.5]], "relaxed_in": "r²SCAN", "starting_structure": "a calculated one from the Alexandria database"}, "values": {"sites": {"Pd": {"Vzz_1e21_V_per_m2": -6.09, "asymmetry": 0.32, "isotope": "105Pd", "quadrupole_coupling_size_MHz": 97.1, "highest_NQR_line_MHz": 28.6}, "Ag": {"Vzz_1e21_V_per_m2": 2.87, "asymmetry": 0.0}, "Zn": {"Vzz_1e21_V_per_m2": -2.62, "asymmetry": 0.79, "Vzz_axis": "at right angles to c (towards a neighbouring Zn)", "isotope": "67Zn", "quadrupole_coupling_size_MHz": 7.73, "highest_NQR_line_MHz": 2.12}}}, "ground_state": {"method": "r²SCAN", "program": "our DFT code", "energy_above_hull_meV_per_atom": 91, "magnetic_order": "none"}, "notes_on_the_results": {"notes": ["At Pd and Ag, a coarser mesh of k-points may change the gradient by up to a quarter, or by 0.04 × 10²¹ V/m² where it is small."]}, "run_times": {"this_property": ["Our DFT code, r²SCAN single point with electric field gradients (10 atoms, 2,560 k-points): 14 s on 16 vCPUs (AMD EPYC).", "Our DFT code, r²SCAN single point with electric field gradients (10 atoms, 1,274 k-points): 45 s on 4 vCPUs (Intel Xeon).", "Together these used 6.7 vCPU-minutes."]}}